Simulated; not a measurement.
{"formula": "SrNi2Rh3", "space_group": "P6/mmm", "property": "Bader charges", "method": {"name": "r²SCAN, with Bader's analysis of the density", "program": "our DFT code", "known_error": "In our tests on over 100 crystals, our DFT code's and VASP's mean charges of an element differed by 0.01 e in the median, and by about 0.3 e at most, in perchlorates, where our DFT code's match a calculation with all the electrons."}, "notes": ["A Bader charge is not an oxidation state: in a salt it's usually smaller, and in an alloy it also counts how the atoms share the space.", "Our own script averages the atoms' charges, and gives any maximum of the density on a bond between two like atoms of a non-metal or metalloid to those atoms.", "Electrons between the atoms, as in an electride, count as an atom's unless the density has a maximum there."], "caution": "The crystal's structure or ground state is in some doubt; see the notes after the results.", "values": {"mean_charges_e": {"Sr": 1.37, "Ni": -0.01, "Rh": -0.45}, "mean_basin_volumes_Å3": {"Sr": 16.5, "Ni": 12.6, "Rh": 18.2}}, "structure": {"cell": {"a": 5.289, "c": 3.977}, "sites": [["Sr", "1a", 0, 0, 0], ["Ni", "2c", "1/3", "2/3", 0], ["Rh", "3g", 0.5, 0, 0.5]], "relaxed_in": "r²SCAN", "starting_structure": "a calculated one from the Alexandria database"}, "ground_state": {"method": "r²SCAN", "program": "our DFT code", "energy_above_hull_meV_per_atom": 58, "magnetic_order": "antiferromagnetic", "kind_of_order_is_decided_in_this_method": false}, "notes_on_the_results": {"notes": ["The remaining notes are on the crystal's structure and ground state.", "The magnetic order is undecided, since the lowest states are too close to rank with confidence. DFT often gives a metal weak moments that the real one lacks, so this one's may not be real."]}, "run_times": {"this_property": ["Our DFT code, r²SCAN single point with Bader charges (6 atoms, 1,300 k-points, spin-polarised): 2.3 min on 4 vCPUs (AMD EPYC)."]}}